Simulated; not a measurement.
{"formula": "ZrW2O8", "space_group": "P2_13", "property": "an insulator's quasiparticle gap, with spin–orbit coupling", "method": {"name": "G₀W₀ with spin–orbit coupling, starting from the crystal as relaxed in r²SCAN", "program": "dft", "run_in": "G₀W₀ with spin–orbit coupling", "as_run": ["G₀W₀ from r²SCAN, by the DFT code, on the structure that r²SCAN relaxed in the DFT code, with the screening's full dependence on frequency and without phonons. Each band edge is then moved as spin–orbit coupling moves it in r²SCAN."], "by_quantity": ["band gap, least direct gap: G₀W₀ from r²SCAN, plus r²SCAN's shift by spin–orbit coupling"], "in_general": "One step of many-body perturbation theory corrects the band edges, usually r²SCAN's. With elements beyond Ni, each then moves as spin–orbit coupling moves it in r²SCAN. Excitons and phonons are left out. On 23 heavy-atom crystals it missed measured gaps by 0.2 eV on average and 0.9 at worst, mostly too wide. Beyond those, CsF's was 0.8 too narrow. Copper's filled d levels make gaps about 1 eV too narrow, probably partly because our basis is incomplete. The DFT code calculates the quasiparticle levels, and r²SCAN's with and without the coupling. Our own scripts extrapolate the first in plane waves and k-points, interpolate them onto the crystal's denser bands, and add the coupling's effect.", "caveats": ["No parameter was fitted to measurement, but r²SCAN is G₀W₀'s usual start here because it came nearest to measured gaps in tests, which may have included this crystal."]}, "notes": ["G₀W₀ from r²SCAN, by the DFT code, on the structure that r²SCAN relaxed in the DFT code, with the screening's full dependence on frequency and without phonons. Each band edge is then moved as spin–orbit coupling moves it in r²SCAN."], "structure": {"cell": {"a": 9.21}, "sites": [["Zr", "4a", 0.2516, 0.2516, 0.2516], ["W", "4a", 0.5914, 0.5914, 0.5914], ["W", "4a", 0.8497, 0.8497, 0.8497], ["O", "4a", 0.484, 0.484, 0.484], ["O", "4a", 0.7409, 0.7409, 0.7409], ["O", "12b", 0.036, 0.8064, 0.8166], ["O", "12b", 0.0442, 0.3036, 0.188]], "relaxed_in": "r²SCAN", "starting_structure": "a measured one from the Crystallography Open Database"}, "values": {"band_gap_by_G₀W₀_plus_r²SCAN's_shift_by_spin–orbit_coupling_in_eV": 5.96, "least_direct_gap_by_G₀W₀_plus_r²SCAN's_shift_by_spin–orbit_coupling_in_eV": 6.04, "excess_of_the_least_direct_gap_over_the_band_gap_by_G₀W₀_plus_r²SCAN's_shift_by_spin–orbit_coupling_in_eV": 0.08}, "notes_on_the_results": {"notes": ["Band gap in G₀W₀, with spin–orbit coupling: 5.96 eV, indirect, from R to X. The least direct gap is 6.04 eV, at X. Without the coupling the band gap is 5.99 eV. The steps and the error that follow are of that gap.", "In r²SCAN, G₀W₀'s two edge states lie 4.17 eV apart. With bare exact exchange in place of r²SCAN's exchange and correlation they would lie 14.2 eV apart, so screening takes back 8.2 eV. The quasiparticles' weights Z are 0.75 at the top and 0.80 at the bottom.", "Convergence: 8 k-points, with the screening and the empty bands cut off at 100 eV, give an unconverged 5.79 eV. Extrapolating the mesh, from 4 and 8 points, changes that by 0.00 eV. Extrapolating the basis, by runs with harder PAW files and cutoffs of up to 260 eV on a coarser mesh, and by a remainder that is fitted to higher cutoffs in small cells, changes it by +0.20 eV. The numerical error is about ±0.07 eV, mostly from the basis."], "on_the_method": {"caveats": ["The numerical error is about ±0.07 eV, mostly from the basis."], "uncertainty_of_the_calculation": {"band gap": "0.07 eV"}}}, "run_times": {"this_calculation": ["G₀W₀@r²SCAN quasiparticle energies with their ground state, 3 runs (44 atoms): from 24 s (1 k-point, 2,140 bands, 105 eV screening cutoff) to 1.9 min (2×2×2 k-mesh, 1,950 bands, 100 eV screening cutoff) on 16 vCPUs (AMD EPYC), summing to 3.2 min.", "G₀W₀@r²SCAN quasiparticle energies with their ground state (44 atoms, 1 k-point, 1,950 bands, 100 eV screening cutoff): 51 s on 4 vCPUs (AMD EPYC).", "G₀W₀@r²SCAN quasiparticle energies with their ground state, 2 runs (44 atoms, 1 k-point): 56 s (3,991 bands, 165 eV screening cutoff) and 6.4 min (7,668 bands, 260 eV screening cutoff) on 60 vCPUs.", "r²SCAN+SOC single point with band energies (44 atoms, 3×3×3 k-mesh, with a search for the band edges over many further k-points): 52 s on 16 vCPUs (AMD EPYC).", "r²SCAN single point with band energies (44 atoms, 3×3×3 k-mesh, bands at 3 k-points): 9 s on 16 vCPUs (AMD EPYC).", "Together these used 8.5 vCPU-hours."]}}